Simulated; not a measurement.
{"formula": "Na3VF6", "space_group": "P2_1/c", "property": "orbital make-up of the electronic states", "method": {"name": "r²SCAN+U (U = 1 eV on V), with Löwdin's projections of the states", "program": "our DFT code", "known_error": "In our tests on eleven compounds of Cr to Ni, VASP's U, which acts on other orbitals than our DFT code's, gave the d states 1 to 9 points more of the valence edge, in one made the lowest empty state another band's, and moved the d states' centre up by up to 0.4 eV and the anion's p down by up to 0.6 in the five where those were compared, while another choice of orbitals often changes a share by 10 to 60% of itself."}, "notes": ["Our DFT code projects the states on free atoms' orbitals, made orthogonal by Löwdin's method, and our own script averages over energy, so counts and shares are approximate.", "A shell's centre is the mean energy of the middle 80% of its filled states, over all its element's atoms, and its marks are the means around their 10% and 90% points. Its count includes its share of the bonds, so a formally empty shell has one too.", "What a shell has below the lowest energy that is counted, as in the 2s bands of N, O and F, is left out, so its count can be short.", "Energies are from the valence-band top, and states are counted down to −12 eV. A shell may have gaps between its marks, so its centre is a mean and needn't be a level. Weight in a distant band can pull a mark far out, and the centre too.", "The U lowers the filled states of the shell that it acts on and raises the empty ones, so these figures depend on its size.", "The shares of the highest filled and the lowest empty state are means over any states that are degenerate with them. Those within 0.3 eV can differ, since a flatter band nearby can outweigh that state.", "The rest of the states lies in shells that aren't named, such as most elements' outer s, or in no orbital, as between the atoms. Most metals' empty p shells aren't projected on, so their neighbours' counts and shares take in part of that weight.", "The remaining notes are on the crystal's structure and ground state.", "In our tests on five chlorides and bromides, the gap in r²SCAN with a U was up to 1.5 eV too narrow. We have tested no fluoride, whose gap may be several eV too narrow.", "r²SCAN+U can choose the wrong magnetic order, or give one to a crystal that really has none."], "caution": "The crystal's structure or ground state is in some doubt; see the notes after the results.", "structure": {"cell": {"a": 5.454, "b": 5.729, "c": 9.534, "beta": 124.1}, "sites": [["Na", "2a", 0, 0, 0], ["Na", "4e", 0.2225, 0.0635, 0.7443], ["V", "2d", 0.5, 0, 0.5], ["F", "4e", 0.1553, 0.18, 0.4443], ["F", "4e", 0.2563, 0.7199, 0.4257], ["F", "4e", 0.3956, 0.0584, 0.2711]], "relaxed_in": "r²SCAN+U (U = 1 eV on V)", "starting_structure": "a calculated one from the Materials Project"}, "values": {"filled_shells": {"V 3d": {"electrons_per_atom": 2.9, "centre_eV": -2.4, "lower_mark_eV": -5.8, "upper_mark_eV": 0.0}, "F 2p": {"electrons_per_atom": 5.7, "centre_eV": -4.62, "lower_mark_eV": -5.7, "upper_mark_eV": -3.7}}, "shares_within_0.3_eV_of_the_valence_band_top_percent": {"V 3d": 80, "F 2p": 18, "the rest": 2}, "shares_within_0.3_eV_of_the_conduction_band_bottom_percent": {"V 3d": 89, "F 2p": 10, "the rest": 1}, "shares_of_the_highest_filled_state_percent": {"V 3d": 79, "F 2p": 20, "the rest": 1}, "shares_of_the_lowest_empty_state_percent": {"V 3d": 89, "F 2p": 10, "the rest": 2}, "other_spins_edge_below_the_valence_band_top_eV": 3.57, "other_spins_edge_above_the_conduction_band_bottom_eV": 1.23, "top_and_bottom_have_opposite_spins": false}, "ground_state": {"method": "r²SCAN+U", "program": "our DFT code", "energy_above_hull_meV_per_atom": 0, "magnetic_order": "ferromagnetic", "kind_of_order_is_decided_in_this_method": false}, "notes_on_the_results": {"notes": ["The remaining notes are on the crystal's structure and ground state.", "The magnetic order is undecided, since the lowest states are too close to rank with confidence.", "The electrons with a U may settle in several states, and this is the lowest that a search found in this cell."]}, "run_times": {"this_property": ["Our DFT code, r²SCAN+U single point with density of states (20 atoms, 100 k-points, 700-point k-mesh for the density of states, spin-polarised): 57 s on 16 vCPUs (AMD EPYC)."]}}